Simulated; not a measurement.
{"property": "formation energy and charge levels of a defect in a 2D semiconductor or insulator", "host": "monolayer SnS (puckered)", "formula": "SnS", "defect": "P on a site of Sn", "symbol": "P_Sn", "series": ["Atoms on a site of Sn, in monolayer SnS, with what is put in changing", "Monolayers with P on the site of a cation, with the host changing"], "method": "Plane-wave PAW DFT in our DFT code, on a free-standing monolayer that repeats only in its plane, with no symmetry and no vibrations. r²SCAN+rVV10 made 72 rough relaxations in a cell of 48 sites at one k-point, from different sites, remade bonds, random moves and net spins, and from the lowest neutral shapes among 120 relaxations in a learned potential. The search had no starts from the learned potential PET-MAD. In 3,051 other cases its starts gave a neutral form over 0.1 eV (4% of a typical gap) below the other first starts' in 1.0%, and such a form of another defect in 2.4%. That test covered only neutral states. r²SCAN+rVV10 relaxed the lowest few at each charge in the main cell of 100 sites at Γ, and HSE06, which has no dispersion here, relaxed the lowest few of those, and each charge's shape at the next. r²SCAN+rVV10 also tried HSE06's lowest. rev-vdW-DF2 relaxed only r²SCAN+rVV10's lowest, or failing that HSE06's. Each of these three functionals has its own lattice, which is held. Forces were brought under 0.025 eV/Å. The charges from −2 to +2 were tried. The screened hybrid is a single point on HSE06's structure. It is r²SCAN with a share of exact exchange that follows the sheet's calculated screening, from 10% at short range to 100% at long range. Spin–orbit coupling is only in the values that name it, which are single points with any moment along the normal. Each listed charge's lowest state in the main cell was tested by our DFT code's search for lower electronic states. A charged cell is corrected to a lone defect by our own form of the dielectric-slab correction (after Komsa and others, Phys. Rev. X 4, 031044), with r²SCAN+rVV10's static polarisabilities and the far atoms' potentials.", "lab_check_and_known_error": "This kind missed its lab check for levels, sites and ionisation energies, and passed it for the type of doping. The levels were measured by tunnelling in Mo and W dichalcogenides on substrates, while these sheets are free, and are themselves uncertain by 0.1 to 0.35 eV. With spin–orbit shifts added, HSE06's one-electron levels missed 21 measured depths by 0.30 eV on average (14% of the gap, against a mark of 10%), mostly by being shallower, and ordered 87% of clearly different pairs rightly. Its charge transition levels missed 12 by 0.29 eV (15%), the screened hybrid's by 0.27 (14%), and both ordered only 55% rightly. HSE06 had the measured type of doping in 24 of 26 cases, and the site, shape or spin in 10 of 14, some of them measured on thicker crystals, and two hosts' ionisation energies missed by 3% on average. Before doubtful measurements were set aside those were 25 of 29, 10 of 15 and, for three hosts, 6%. No formation energy was checked against a measurement. In r²SCAN+rVV10, and mostly in Mo and W dichalcogenides, a cell about twice as large moved formation energies and levels by 0.02 eV on average (under 1% of the mean energy or gap), though a shallow carrier's can move by 0.2. In that functional VASP repeated 49 formation energies to 0.02 eV on average (0.7% of their mean size), and 99 levels to under 0.01 eV (0.3% of the gap). In 59 cases from across this kind, a search with three times the starts found an HSE06 state that was over 0.1 eV lower (4% of a typical gap) at 10 of 195 charges, by up to 0.85 eV, though at none in a Mo or W dichalcogenide.", "definitions": "A defect counts as named while its guests stay near their sites and no other atom leaves its own by most of a bond. Other defects of the same atoms, such as swaps, weren't searched in full. Charge transition levels are thermodynamic, between the lowest shapes and spins found at each charge, and include the weakly screened energy of charging a sheet in vacuum. Of the band gaps, only the screened hybrid's and G₀W₀'s have that energy too, so a level just beyond another method's edge (a negative depth) can be inside a free sheet's gap. The screened hybrid's depths can be a few tenths of an eV too large, as its gap is mostly wider than G₀W₀'s and lacks spin–orbit coupling. A substrate or a dielectric would narrow the gap, and make donors and acceptors shallower. A carrier spreads over the cell if its mean weight on the outer half of the atoms is over 60% of that on all. A charge that is only such a carrier isn't counted, and a method that doesn't hold a charge has no value for its levels. A defect that is positive at mid-gap acts as a donor, and one that is negative as an acceptor, while a neutral one may still be a deep trap. There two charges are given where a level lies within 0.1 eV, and a neutral defect's spread carrier counts as given up. The screening length is 2π times the in-plane polarisability. One-electron levels are Kohn–Sham eigenvalues above that method's valence band, aligned by the far atoms with no charge correction. They're among the ten bands on either side of the last filled one, less those that spread over the cell. Without spin or spin–orbit coupling each holds two electrons. HSE06's solid reservoirs have r²SCAN+rVV10's cells, which are scaled to its own minimum unless they hold layers, chains or molecules. In a limit that is rich in one of the host's elements, the monolayer sets the other's, and no further compound is considered. A method in which the monolayer is unstable against its elements has no such limits. Heights count from the bent sheet, and nearest atoms are in Å from the defect's middle, with z along the normal. Moments are Hirshfeld's. A small v is a vacancy.", "notes": ["P_Sn(-2) bends or strains the whole cell, so its energy depends on the cell's size.", "P_Sn(-2) fits the model of its charge poorly, so its correction is less sure.", "At the charge +2, r²SCAN+rVV10 didn't hold a further hole at the defect.", "In the screened hybrid the charge -2 isn't listed as stable, since it's the lowest only at Fermi levels where the perfect sheet itself traps carriers, or within 0.05 eV of those."], "host_values": {"lattice_constants_Å": {"HSE06": [3.965, 4.439], "r²SCAN+rVV10": [3.959, 4.353], "rev-vdW-DF2": [4.053, 4.243]}, "bonds_in_HSE06_Å": {"Sn–S": [2.57, 2.66]}, "band_gap_eV": {"HSE06": 2.23, "screened hybrid": 3.08, "r²SCAN+rVV10": 1.87, "rev-vdW-DF2": 1.51, "r²SCAN+rVV10 with spin–orbit coupling": 1.79, "G₀W₀ from r²SCAN, on HSE06's structure": 3.07}, "valence_band_from_the_vacuum_eV": {"HSE06": -5.21, "screened hybrid": -5.67, "r²SCAN+rVV10": -4.95, "rev-vdW-DF2": -4.79, "r²SCAN+rVV10 with spin–orbit coupling": -4.96}, "static_screening_length_in_r²SCAN+rVV10_Å": 79.6, "carriers_trapped_by_the_perfect_sheet": {"about": "In the same cells and methods, the sheet with no defect was searched for a pair of holes or of electrons that traps itself, from joined atoms and broken bonds, and in HSE06 for a single carrier, from a few distortions. A positive depth means that they are lower trapped than in the band, and a negative one that the state is metastable. No barrier to trapping was calculated, and none of this was checked against a measurement.", "states": [{"carriers": "an electron", "structure_in_HSE06": "Of the host's atoms, these have drawn together: S–Sn from 3.37 to 2.67 Å. Of the host's atoms, these have drawn apart: S–Sn from 2.66 to 3.12 Å, S–Sn from 2.66 to 3.15 Å and S–Sn from 2.66 to 3.26 Å. The sheet bends by 0.3 Å across the cell. The largest moment is 0.31 μB, on Sn.", "transition": "(0/-1)", "below_the_conduction_band_eV": {"HSE06": -0.44, "screened hybrid": -0.01}}, {"carriers": "two electrons", "structure_in_HSE06": "Of the host's atoms, these have drawn together: S–Sn from 3.37 to 2.61 Å, S–Sn from 3.37 to 2.69 Å, S–Sn from 3.37 to 2.75 Å and Sn–Sn from 4.16 to 3.01 Å. Of the host's atoms, these have drawn apart: S–Sn from 2.66 to 3.18 Å, S–Sn from 2.66 to 3.24 Å and S–Sn from 2.66 to 3.52 Å. The sheet bends by 0.4 Å across the cell.", "transition": "(0/-2)", "below_the_conduction_band_eV": {"HSE06": -0.16, "screened hybrid": 0.28, "r²SCAN+rVV10": -0.3}}, {"carriers": "a hole", "structure_in_HSE06": "No bond is made or broken. The sheet bends by 0.2 Å across the cell. The largest moment is 0.32 μB, on Sn.", "transition": "(+1/0)", "above_the_valence_band_eV": {"HSE06": -0.15, "screened hybrid": 0.23}}, {"carriers": "two holes", "structure_in_HSE06": "Of the host's atoms, these have drawn together: S–Sn from 3.37 to 2.60 Å (×2). Of the host's atoms, these have drawn apart: S–Sn from 2.66 to 3.47 Å (×2). The sheet bends by 0.5 Å across the cell.", "transition": "(+2/0)", "above_the_valence_band_eV": {"HSE06": -0.08, "screened hybrid": 0.26, "r²SCAN+rVV10": -0.36}}]}, "formation_energy_eV_per_formula_unit": {"HSE06": -0.82, "r²SCAN+rVV10": -0.77, "rev-vdW-DF2": -0.83}}, "formation_energy_when_neutral_eV": {"from black P and α-Sn": {"HSE06": 1.71, "r²SCAN+rVV10": 1.78, "rev-vdW-DF2": 1.78}, "on the two limits": "They are lower bounds, since a guest's own compounds with the host's elements may form first, which can raise them by several eV.", "Sn-rich, with P from black P": {"HSE06": 1.71, "r²SCAN+rVV10": 1.78, "rev-vdW-DF2": 1.78}, "S-rich, with P from black P": {"HSE06": 0.89, "r²SCAN+rVV10": 1.01, "rev-vdW-DF2": 0.95}}, "charge_with_the_Fermi_level_at_mid_gap": {"HSE06": "+1", "screened hybrid": "+1", "r²SCAN+rVV10": "+1", "rev-vdW-DF2": "+1"}, "charges_stable_within_the_gap": {"HSE06": [1, -1], "screened hybrid": [1, -1]}, "charge_transition_levels": [{"transition": "(+1/0)", "from_the_vacuum_eV": {"HSE06": -3.68, "screened hybrid": -3.81, "r²SCAN+rVV10": -3.77, "rev-vdW-DF2": -3.72, "r²SCAN+rVV10 with spin–orbit coupling": -3.78}, "above_the_valence_band_eV": {"HSE06": 1.53, "screened hybrid": 1.86, "r²SCAN+rVV10": 1.19, "rev-vdW-DF2": 1.07, "r²SCAN+rVV10 with spin–orbit coupling": 1.18}, "below_the_conduction_band_eV": {"HSE06": 0.7, "screened hybrid": 1.23, "r²SCAN+rVV10": 0.68, "rev-vdW-DF2": 0.43, "r²SCAN+rVV10 with spin–orbit coupling": 0.6}, "notes_on_the_results": {"caution": ["In HSE06 the charge 0 is never the lowest (negative U)."]}}, {"transition": "(0/-1)", "from_the_vacuum_eV": {"HSE06": -4.05, "screened hybrid": -4.1, "r²SCAN+rVV10": -3.97, "rev-vdW-DF2": -3.89, "r²SCAN+rVV10 with spin–orbit coupling": -3.99}, "above_the_valence_band_eV": {"HSE06": 1.17, "screened hybrid": 1.58, "r²SCAN+rVV10": 0.98, "rev-vdW-DF2": 0.9, "r²SCAN+rVV10 with spin–orbit coupling": 0.97}, "below_the_conduction_band_eV": {"HSE06": 1.07, "screened hybrid": 1.51, "r²SCAN+rVV10": 0.89, "rev-vdW-DF2": 0.61, "r²SCAN+rVV10 with spin–orbit coupling": 0.81}, "notes_on_the_results": {"caution": ["In HSE06 the charge 0 is never the lowest (negative U)."]}}, {"transition": "(-1/-2)", "caution": "Some of these results are doubtful; see the notes after them.", "from_the_vacuum_eV": {"HSE06": -2.57, "screened hybrid": -2.68, "r²SCAN+rVV10": -2.71, "rev-vdW-DF2": -2.62, "r²SCAN+rVV10 with spin–orbit coupling": -2.72}, "above_the_valence_band_eV": {"HSE06": 2.65, "screened hybrid": 2.99, "r²SCAN+rVV10": 2.24, "rev-vdW-DF2": 2.17, "r²SCAN+rVV10 with spin–orbit coupling": 2.24}, "below_the_conduction_band_eV": {"HSE06": -0.41, "screened hybrid": 0.09, "r²SCAN+rVV10": -0.37, "rev-vdW-DF2": -0.66, "r²SCAN+rVV10 with spin–orbit coupling": -0.46}, "notes_on_the_results": {"caution": ["In HSE06 and the screened hybrid the perfect sheet's own level for trapped electrons is deeper than this one or within 0.2 eV of it, so in this step the defect holds them little better, if at all. At the charge -2 the same atoms were 0.6 eV lower as another defect, in HSE06, which isn't counted."]}}, {"transition": "(+1/-1)", "from_the_vacuum_eV": {"HSE06": -3.86, "screened hybrid": -3.96, "r²SCAN+rVV10": -3.87, "rev-vdW-DF2": -3.81, "r²SCAN+rVV10 with spin–orbit coupling": -3.88}, "above_the_valence_band_eV": {"HSE06": 1.35, "screened hybrid": 1.72, "r²SCAN+rVV10": 1.08, "rev-vdW-DF2": 0.99, "r²SCAN+rVV10 with spin–orbit coupling": 1.08}, "below_the_conduction_band_eV": {"HSE06": 0.88, "screened hybrid": 1.37, "r²SCAN+rVV10": 0.79, "rev-vdW-DF2": 0.52, "r²SCAN+rVV10 with spin–orbit coupling": 0.71}}], "agreement_of_the_methods": "HSE06, r²SCAN+rVV10 and rev-vdW-DF2 agree on the sign of the formation energy from the elements, and span 0.07 eV, or 4% of the largest. HSE06, screened hybrid, r²SCAN+rVV10 and rev-vdW-DF2 agree on its charge at mid-gap. From the vacuum, the 4 functionals' (+1/0) levels span 0.13 eV, or 6% of HSE06's gap. From the vacuum, the 4 functionals' (0/-1) levels span 0.21 eV, or 9% of HSE06's gap. From the vacuum, the 4 functionals' (-1/-2) levels span 0.14 eV, or 6% of HSE06's gap. From the vacuum, the 4 functionals' (+1/-1) levels span 0.15 eV, or 7% of HSE06's gap.", "states": [{"charge": 1, "method": "HSE06", "net_spin_μB": 0, "structure": "One P lies 0.50 Å inwards and 0.17 Å sideways from a site of Sn, with 3 S at 2.12 and 2.15 (×2) Å. Around a taken site of Sn, S–S has closed from 3.96 to 3.38 Å.", "Bader_charges_e": ["P +0.94"], "one_electron_levels_in_the_gap_eV": {"HSE06": [], "r²SCAN+rVV10 with spin–orbit coupling": []}, "charge_correction_eV": 0.5, "nearest_atoms": ["P 0.00 0.00 0.83", "S 0.00 0.66 -1.19", "S -1.69 -1.33 0.82", "S 1.69 -1.34 0.82", "S 1.97 2.90 1.02", "S -1.98 2.90 1.02", "Sn -1.94 -2.10 -1.69", "Sn 1.93 -2.10 -1.69", "Sn 3.92 0.39 1.34", "Sn -3.93 0.39 1.35"]}, {"charge": 0, "method": "HSE06", "net_spin_μB": 1, "structure": "One P lies 0.38 Å inwards and 0.40 Å sideways from a site of Sn, with 2 S at 2.10 and 2.13 Å. From it, that site's other neighbours are 1 S at 3.28 Å. The sheet bends by 0.2 Å across the cell.", "largest_moments_μB": ["P 0.56", "S 0.08", "S 0.07", "Sn 0.05", "S 0.05"], "Bader_charges_e": ["P +0.70"], "one_electron_levels_in_the_gap_eV": {"HSE06": ["0.51: up, filled, 43% on S, 35% on P, 22% on Sn", "1.97: down, empty, 38% on P, 32% on S, 30% on Sn"], "r²SCAN+rVV10 with spin–orbit coupling": ["0.59: filled", "1.56: empty"]}, "nearest_atoms": ["P 0.00 0.00 1.14", "S -0.27 0.53 -0.87", "S 1.55 -1.45 0.99", "S -2.58 -2.03 1.18", "S 1.64 2.90 1.16", "S -2.33 2.80 1.27", "Sn 3.64 0.29 1.45", "Sn 1.57 -2.14 -1.55", "Sn 1.65 2.48 -1.35", "Sn -4.31 -0.12 1.59"], "next_states_found": [{"higher_by_eV": {"HSE06": 0.04}, "net_spin_μB": 1, "structure": "One P lies 0.35 Å inwards and 0.40 Å sideways from a site of Sn, with 2 S at 2.10 and 2.12 Å. From it, that site's other neighbours are 1 S at 3.31 Å. Of the host's atoms, these have drawn together: S–Sn from 3.37 to 2.64 Å, S–Sn from 3.37 to 2.68 Å, S–Sn from 3.37 to 2.69 Å, S–Sn from 3.37 to 2.70 Å and S–Sn from 3.37 to 2.72 Å, among others. Of the host's atoms, these have drawn apart: S–Sn from 2.66 to 3.16 Å, S–Sn from 2.66 to 3.23 Å, S–Sn from 2.66 to 3.24 Å (×2), S–Sn from 2.66 to 3.29 Å and S–Sn from 2.66 to 3.30 Å, among others. The sheet bends by 0.1 Å across the cell."}, {"higher_by_eV": {"HSE06": 0.36}, "net_spin_μB": 1, "structure": "One P lies 0.48 Å inwards and 0.20 Å sideways from a site of Sn, with 3 S at 2.12 and 2.15 (×2) Å. Around a taken site of Sn, S–S has closed from 3.96 to 3.39 Å."}]}, {"charge": -1, "method": "HSE06", "net_spin_μB": 0, "structure": "One P lies 1.06 Å inwards and 0.53 Å sideways from a site of Sn, with 2 S at 2.14 and 2.17 Å and 1 Sn at 2.69 Å. From it, that site's other neighbours are 1 S at 3.65 Å. Of the host's atoms, these have drawn together: S–Sn from 3.37 to 2.67 Å, S–Sn from 3.37 to 2.71 Å and S–Sn from 3.37 to 2.79 Å. Of the host's atoms, these have drawn apart: S–Sn from 2.66 to 3.15 Å, S–Sn from 2.66 to 3.17 Å and S–Sn from 2.66 to 3.26 Å. The sheet bends by 0.3 Å across the cell.", "Bader_charges_e": ["P +0.33"], "one_electron_levels_in_the_gap_eV": {"HSE06": ["0.34: filled, 37% on S, 34% on Sn, 29% on P"], "r²SCAN+rVV10 with spin–orbit coupling": ["0.34 (×2): filled"]}, "charge_correction_eV": 0.5, "nearest_atoms": ["P -0.25 0.09 0.30", "S 0.61 -0.26 -1.63", "S -1.64 -1.55 0.55", "Sn -1.62 2.02 -0.97", "S 2.48 -2.27 0.79", "S 2.11 2.44 0.93", "S -1.85 2.83 1.48", "Sn -3.75 -0.02 1.37", "Sn -1.84 -2.37 -1.91", "Sn 2.26 2.01 -1.58", "S -3.79 0.57 -1.09", "Sn 4.14 -0.29 1.27"], "next_states_found": [{"higher_by_eV": {"HSE06": 0.06}, "net_spin_μB": 0, "structure": "One Sn lies 0.24 Å outwards and 1.01 Å sideways from a site of Sn, with 2 S at 2.57 and 2.71 Å and 1 P at 2.62 Å. From it, that site's other neighbours are 2 S at 3.18 and 3.98 Å. One P lies 0.16 Å inwards and 0.80 Å sideways from a site of Sn, with 2 S at 2.15 Å and 1 Sn at 2.62 Å. From it, that site's other neighbours are 1 S at 3.55 Å. Those two sites are 3.97 Å apart, in one plane of atoms. The sheet bends by 0.4 Å across the cell."}, {"higher_by_eV": {"HSE06": 0.16}, "net_spin_μB": 0, "structure": "One P lies 0.08 Å inwards and 1.39 Å sideways from a site of Sn, with 2 S at 2.13 and 2.16 Å and 1 Sn at 2.68 Å. From it, that site's other neighbours are 2 S at 3.50 and 4.45 Å. Of the host's atoms, these have drawn together: S–Sn from 3.37 to 2.79 Å. Of the host's atoms, these have drawn apart: S–Sn from 2.66 to 3.42 Å. The sheet bends by 0.4 Å across the cell."}]}, {"charge": -2, "method": "HSE06", "net_spin_μB": 1, "structure": "One Sn lies 0.33 Å outwards and 1.05 Å sideways from a site of Sn, with 2 S at 2.61 and 2.64 Å and 1 P at 2.64 Å. From it, that site's other neighbours are 1 S at 3.91 Å. One P lies 0.50 Å sideways from a site of Sn, with 1 S at 2.10 Å and 1 Sn at 2.64 Å. From it, that site's other neighbours are 2 S at 3.37 and 3.64 Å. Those two sites are 3.97 Å apart, in one plane of atoms. Of the host's atoms, these have drawn together: S–Sn from 3.37 to 2.71 Å. The sheet bends by 0.6 Å across the cell.", "largest_moments_μB": ["P 0.67", "S 0.06"], "Bader_charges_e": ["Sn +0.86", "P +0.07"], "one_electron_levels_in_the_gap_eV": {"HSE06": ["0.29: up, filled, 44% on Sn, 30% on S, 26% on P", "0.45: up, filled, 45% on P, 35% on S, 19% on Sn", "0.40: down, filled, 44% on Sn, 29% on P, 28% on S", "2.19: down, empty, 40% on Sn, 30% on P, 29% on S"], "r²SCAN+rVV10 with spin–orbit coupling": ["0.24: filled", "0.33: filled", "0.45: filled", "1.74: empty"]}, "charge_correction_eV": 2.06, "nearest_atoms": ["Sn 1.29 -0.22 2.28", "P -1.29 0.22 1.98", "S -1.52 0.33 -0.10", "S 2.12 0.27 -0.14", "S 0.48 -2.61 1.52", "S 4.47 -2.33 1.42", "S -3.81 -2.36 1.43", "S 0.39 2.88 1.54", "S -3.63 2.74 1.60", "S 4.30 2.70 1.64", "Sn 4.13 1.93 -0.77", "Sn -3.53 2.03 -0.82", "Sn 0.37 2.03 -0.88", "Sn 0.40 -2.46 -0.99", "Sn -3.63 -2.40 -1.07", "Sn 6.23 -0.51 1.89", "Sn -5.52 -0.47 1.89", "Sn 4.34 -2.42 -1.09"]}], "lowest_neutral_shapes_of_the_search": [{"method": "r²SCAN+rVV10, roughly, in the small cell", "above_the_lowest_eV": 0.0, "net_spin_μB": 1, "structure": "One P lies 0.40 Å inwards and 0.38 Å sideways from a site of Sn, with 2 S at 2.10 and 2.14 Å. From it, that site's other neighbours are 1 S at 3.16 Å."}, {"method": "r²SCAN+rVV10, roughly, in the small cell", "above_the_lowest_eV": 0.22, "net_spin_μB": 1, "structure": "One P lies 1.01 Å inwards and 0.50 Å sideways from a site of Sn, with 2 S at 2.08 and 2.13 Å. From it, that site's other neighbours are 1 S at 3.42 Å. Of the host's atoms, these have drawn together: S–Sn from 3.31 to 2.80 Å. Of the host's atoms, these have drawn apart: S–Sn from 2.67 to 3.32 Å. The sheet bends by 0.2 Å across the cell."}, {"method": "r²SCAN+rVV10, roughly, in the small cell", "above_the_lowest_eV": 0.24, "net_spin_μB": 1, "structure": "One P lies 0.06 Å inwards and 0.35 Å sideways from a site of Sn, with 2 S at 2.13 Å. From it, that site's other neighbours are 1 S at 2.91 Å. Around a taken site of Sn, S–S has closed from 3.96 to 3.39 Å."}], "run_times": ["r²SCAN+rVV10 single point in our DFT code (48 atoms): 20 s on 4 vCPUs (AMD EPYC).", "r²SCAN+rVV10 rough relaxations of the search, up to eight in turn, in our DFT code, 16 runs (48 atoms): 185 to 2,640 s each on 4 vCPUs (AMD EPYC 9755, AMD EPYC 9845).", "relaxations with a learned potential, and not DFT (48 atoms): 5 s on one shared H100.", "r²SCAN+rVV10 single point in our DFT code, 6 runs (100 atoms): 27 to 186 s each on 16 vCPUs (AMD EPYC, AMD EPYC 9755).", "r²SCAN+rVV10 relaxation in our DFT code, 10 runs (100 atoms): 143 to 450 s each on 16 vCPUs (AMD EPYC 9755).", "HSE06 single point in our DFT code (100 atoms): 14 s on one H100.", "HSE06 relaxation in our DFT code, 14 runs (100 atoms): 13 to 33 s each on one H100.", "HSE06 search for a lower electronic state in our DFT code, 5 runs (100 atoms): 26 to 32 s each on one H100.", "r²SCAN+rVV10 search for a lower electronic state in our DFT code, 5 runs (100 atoms): 185 to 341 s each on 16 vCPUs (AMD EPYC 9755).", "screened hybrid single point in our DFT code (100 atoms): 29 s on one H100.", "screened hybrid single point with a search for a lower electronic state in our DFT code, 4 runs (100 atoms): 34 to 91 s each on one H100.", "rev-vdW-DF2 single point in our DFT code (100 atoms): 29 s on 16 vCPUs (AMD EPYC).", "rev-vdW-DF2 relaxation with a search for a lower electronic state in our DFT code, 4 runs (100 atoms): 158 to 404 s each on 16 vCPUs (AMD EPYC 9755).", "r²SCAN+rVV10 spin–orbit single point in our DFT code (100 atoms): 15 s on one H200.", "r²SCAN+rVV10 spin–orbit single point with a search for a lower electronic state in our DFT code, 4 runs (100 atoms): 12 to 35 s each on one H100."]}